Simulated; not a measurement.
{"formula": "YbFeOSe", "space_group": "P6_3mc", "property": "magnetic ground state among collinear orders", "method": {"name": "r²SCAN", "program": "dft", "known_error": "On insulators without a U in our tests, it told rightly whether a magnet has a net moment or is an antiferromagnet in 124 of 135, missed measured ordered moments by 0.4 μB on average, and gave an order to 9 of 22 that really have none. Its competing phases and elements may have used any of our builds. Put on one zero, their energies agreed within 0.13 meV per atom in nine of ten, but about one magnetic run in fifty ended in another state."}, "notes": ["The moments are spins alone, and a site's is that within a sphere whose radius is about 0.4 of its atom's shortest bond.", "The values with spin–orbit coupling rest on a further run, with no atom moved and the spins started along c. All the others leave it out.", "r²SCAN binds trivalent Yb too weakly, by about 0.6 eV for each Yb atom beyond its usual error, and divalent YbCl₂ by 0.4, in our tests against measurement.", "r²SCAN puts ytterbium's filled 4f states too high, so the real gap may be much wider than r²SCAN's.", "The ground state's two gaps alone don't show whether spin–orbit coupling has inverted the bands.", "With spin–orbit coupling a gap in r²SCAN is usually too narrow, unless the bands are inverted, so it needn't be nearer the real one than the gap without.", "r²SCAN puts the magnetic metals Cr, Fe and Co too low in energy beside many of their compounds, so this crystal's energy above the hull may be too high."], "caution": "Some of these results are doubtful; see the notes after them.", "structure": {"cell": {"a": 3.828, "c": 11.267}, "sites": [["Yb", "2b", "1/3", "2/3", 0], ["Fe", "2a", 0, 0, 0.223], ["O", "2a", 0, 0, 0.0565], ["Se", "2b", "1/3", "2/3", 0.3157]], "relaxed_in": "r²SCAN", "starting_structure": "a calculated one from the Alexandria database"}, "values": {"magnetic_order": "antiferromagnetic", "kind_of_order_is_decided_in_this_method": false, "net_moment_μB_per_formula_unit": 0.0, "site_moments_μB": {"Yb": [0.05, -0.05], "Fe": [2.84, -2.84], "O": [0.11, -0.11]}, "with_spin_orbit": {"sizes_of_spin_moments_μB": {"Fe": 2.81}}, "without_it_on_the_same_k_points": {"sizes_of_spin_moments_μB": {"Fe": 2.84}}, "list_of_orders_from_another_structure_or_filling": [{"order": "the ground state's order (spins opposed in 2/3 of the Fe–Fe pairs at 3.83 Å and none at 5.57 Å)", "energy_meV_per_magnetic_atom": -123}, {"order": "spins opposed in 2/3 of the Fe–Fe pairs at 3.83 Å and all at 5.57 Å", "energy_meV_per_magnetic_atom": -122}, {"order": "parallel spins (0.3 μB on Yb)", "energy_meV_per_magnetic_atom": 0}, {"order": "spins opposed in none of the Fe–Fe pairs at 3.83 Å and all at 5.57 Å (0.2 μB on Yb)", "energy_meV_per_magnetic_atom": 42}]}, "ground_state": {"method": "r²SCAN", "program": "dft", "energy_above_hull_meV_per_atom": 161}, "notes_on_the_results": {"notes": ["By their coarse meshes of k-points, the list's energies can be several meV off.", "The magnetic order is undecided, since the states that were compared may fill their orbitals differently. The values are for the one that ends lowest. Spins are opposed in 2/3 of the Fe–Fe pairs at 3.83 Å. The spins form alternating (100) layers, 3.3 Å apart.", "This is the lowest state found from 14 collinear starts. The list's distances and energies, per Fe, are from rougher runs with fewer k-points, on the structure to which parallel spins first relaxed. With the two compared states relaxed and with the full k-points, this state lies 20 meV per Fe below parallel spins. The list leaves out further states, from −96 up.", "The starting structure's symmetry leaves electrons in a partly filled degenerate level, which this order's lower symmetry splits. Parallel spins weren't found with it split alike, so the difference between the two isn't a coupling of spins alone.", "In its magnetic order, a distortion shifts atoms by up to 0.10 Å, which is averaged out in the structure that is given.", "The list is from before parallel spins gained 121 meV per Fe, so its differences hold much of that gain, and aren't couplings of the spins."]}}